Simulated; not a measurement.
{"formula": "CaAgZnAl", "space_group": "F-43m", "property": "orbital make-up of the electronic states", "method": {"name": "r²SCAN, with Löwdin's projections of the states", "program": "our DFT code", "known_error": "In our tests on 61 crystals, our DFT code and VASP agreed within 0.05 eV on a centre and 1 point on a share nine times in ten, but another choice of orbitals often changes a share by 10 to 60% of itself, and typically moves a centre by 0.1 eV, or by 0.3 for an early metal's d and 0.7 for a metal's p."}, "notes": ["Our DFT code projects the states on free atoms' orbitals, made orthogonal by Löwdin's method, and our own script averages over energy, so counts and shares are approximate.", "A shell's centre is the mean energy of the middle 80% of its filled states, over all its element's atoms, and its marks are the means around their 10% and 90% points. Its count includes its share of the bonds, so a formally empty shell has one too.", "In our tests against measurement (in arXiv:1505.05245 and arXiv:2007.11150), r²SCAN put the d states of Zn and Cd 1.6 to 3.2 eV too high.", "Energies are from the Fermi level, and states are counted down to −12 eV, or −17 for Zn 3d and Al 3p. A shell may have gaps between its marks, so its centre is a mean and needn't be a level. Weight in a distant band can pull a mark far out, and the centre too.", "Densities of states are of both spins, and are converged to about 5%, except beside narrow peaks and in dips. Those at the Fermi level are averaged over about 0.1 eV, so beside a steep edge they take in its tail.", "The rest of the states lies in shells that aren't named, such as most elements' outer s, or in no orbital, as between the atoms. Most metals' empty p shells aren't projected on, so their neighbours' counts and shares take in part of that weight.", "The empty d shell of Ca is projected on for the shares, and not for the counts.", "The d shell of Ca is wide enough to take in part of the neighbours' states, so its weight at the Fermi level can be too high."], "values": {"filled_shells": {"Ag 4d": {"electrons_per_atom": 9.8, "centre_eV": -5.21, "lower_mark_eV": -5.7, "upper_mark_eV": -4.5}, "Zn 3d": {"electrons_per_atom": 10.0, "centre_eV": -7.47, "lower_mark_eV": -7.6, "upper_mark_eV": -7.4}, "Al 3p": {"electrons_per_atom": 3.3, "centre_eV": -2.29, "lower_mark_eV": -5.7, "upper_mark_eV": -0.4}}, "states_at_the_fermi_level_per_eV_per_atom": 0.32, "mean_states_per_eV_per_atom_in_ranges_from_the_fermi_level": {"−1.5 to 0 eV": 0.41, "−0.3 to 0 eV": 0.37, "0 to 0.3 eV": 0.29, "0 to 1.5 eV": 0.29}, "shares_at_the_fermi_level_percent": {"Ca 3d": 36, "Al 3p": 35, "Ag 4d": 4, "Zn 3d": 1, "the rest": 25}, "states_at_the_fermi_level_per_eV_per_atom_of_its_element": {"Ca 3d": 0.47, "Ag 4d": 0.048, "Zn 3d": 0.007, "Al 3p": 0.45}}, "structure": {"cell": {"a": 6.742}, "sites": [["Ca", "4a", 0, 0, 0], ["Ag", "4c", 0.25, 0.25, 0.25], ["Zn", "4d", 0.75, 0.75, 0.75], ["Al", "4b", 0.5, 0.5, 0.5]], "relaxed_in": "r²SCAN", "starting_structure": "a calculated one from the Alexandria database"}, "ground_state": {"method": "r²SCAN", "program": "our DFT code", "energy_above_hull_meV_per_atom": 111, "magnetic_order": "none"}, "notes_on_the_results": {"notes": ["Within 1.5 eV of the Fermi level the density of states, per eV and atom and averaged over about 0.1 eV, is highest (0.50) at +1.40 eV. Within 1.5 eV of the Fermi level it is lowest (0.20) at +0.70 eV."]}, "run_times": {"this_property": ["Our DFT code, r²SCAN single point with density of states, 2 runs (4 atoms, 9×9×9 k-mesh, 17×17×17 k-mesh for the density of states): 10 to 11 s each on 4 vCPUs (AMD EPYC).", "Of these, the runs added for the analysis of the shells (methods run: r²SCAN) used 40 vCPU-seconds.", "Of these, the runs added for the analysis of the Fermi level (methods run: r²SCAN) used 44 vCPU-seconds.", "A calculation may also rest on runs that weren't added for it."]}}